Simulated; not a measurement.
{"formula": "RbKH2Br4", "space_group": "I422", "property": "band gap", "method": {"name": "HSE06, without phonons or spin–orbit coupling, but for the values that name the coupling", "program": "dft"}, "notes": ["The change that spin–orbit coupling makes to the gap is from HSE06 made self-consistent with it."], "values": {"band_gap_eV": 5.73, "gap_type": "direct", "valence_top_at": "Γ", "conduction_bottom_at": "Γ", "least_direct_gap_eV": 5.73, "band_gap_with_spin_orbit_eV": 5.55, "least_direct_gap_with_spin_orbit_eV": 5.55}, "structure": {"cell": {"a": 7.39, "c": 8.214}, "sites": [["Rb", "2a", 0, 0, 0], ["K", "2b", 0, 0, 0.5], ["H", "4d", 0, 0.5, 0.25], ["Br", "8j", 0.1628, 0.6628, 0.25]], "relaxed_in": "r²SCAN+rVV10", "starting_structure": "a guess, made by putting other elements into another crystal's structure, and relaxing or resizing it with learned potentials"}, "ground_state": {"method": "r²SCAN+rVV10", "program": "dft", "energy_above_hull_meV_per_atom": 3, "band_gap_eV": 5.19, "magnetic_order": "none"}, "notes_on_the_results": {"on_the_method": {"known_error": "In our tests on ten ionic halides to which it gave 4 to 6 eV, HSE06 was 1.1 to 2.6 eV narrower than the measured band gap."}}, "run_times": {"this_property": ["HSE06 single point with band energies (8 atoms, 3×3×3 k-mesh, bands at 5 k-points): 7 s on 16 vCPUs (AMD EPYC).", "r²SCAN+SOC single point with band energies (8 atoms, 3×3×3 k-mesh, with a search for the band edges over many further k-points): 4 s on 16 vCPUs (AMD EPYC).", "HSE06+SOC single point (8 atoms, 3×3×3 k-mesh): 24 s on 16 vCPUs (AMD EPYC).", "r²SCAN single point, 2 runs (8 atoms): 9 s (45 k-points) and 15 s (192 k-points) on 4 vCPUs (Intel Xeon).", "r²SCAN single point with band energies, 2 runs (8 atoms, 45 k-points): 9 s (bands at 14 k-points) and 12 s (bands at 36 k-points) on 4 vCPUs (Intel Xeon).", "Together these used 12 vCPU-minutes."]}}